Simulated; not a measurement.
{"formula": "Ti5Sn2Sb", "space_group": "Pbam", "property": "a calculation that gave no result", "of": {"calculation": "magnetocrystalline anisotropy", "settings": {"functional": "r2SCAN", "self-consistent": false}}, "method": {"name": "magnetocrystalline anisotropy, for the crystal as relaxed in r²SCAN", "program": "dft"}, "notes": ["The remaining notes are on the crystal's structure and ground state.", "r²SCAN can give a metal moments that are too large, or that the real one lacks, and can choose the wrong order."], "caution": "The crystal's structure or ground state is in some doubt; see the notes after the results.", "structure": {"cell": {"a": 5.772, "b": 11.014, "c": 4.71}, "sites": [["Ti", "2a", 0, 0, 0], ["Ti", "4g", 0.1688, 0.2357, 0], ["Ti", "4h", 0.1383, 0.6002, 0.5], ["Sn", "4h", 0.1168, 0.8527, 0.5], ["Sb", "2c", 0, 0.5, 0]], "relaxed_in": "r²SCAN", "starting_structure": "a calculated one from the Alexandria database"}, "ground_state": {"method": "r²SCAN", "program": "dft", "energy_above_hull_meV_per_atom": 90, "magnetic_order": "ferromagnetic", "kind_of_order_is_decided_in_this_method": false}, "notes_on_the_results": {"notes": ["The anisotropy is not settled, since the spins' response to spin–orbit coupling could not be solved.", "The remaining notes are on the crystal's structure and ground state.", "The magnetic order is undecided, since the lowest states are too close to rank with confidence."]}, "run_times": {"this_calculation": ["r²SCAN single point with force-theorem magnetic anisotropy, stopped by an error (16 atoms, 128 k-points, spin-polarised): 45 s on 16 vCPUs (AMD EPYC)."]}}